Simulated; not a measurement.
{"formula": "Si(PO4)(OH)", "space_group": "C2/c", "property": "Seebeck coefficient against doping and temperature", "of": {"carriers": "holes"}, "method": {"name": "Boltzmann equation at a constant relaxation time, on HSE06's bands with spin–orbit coupling, as our own script fitted them to its levels and r²SCAN's", "program": "The DFT code and BoltzTraP2 26.3.1", "known_error": "In our only tests with gaps over 1 eV in r²SCAN, on three oxides and TiCoSb, whose gaps reach 2.2 eV, it fell short of all 14 measured coefficients, typically by a third."}, "notes": ["BoltzTraP2 interpolated the bands from 297 k-points that symmetry leaves distinct, and misses further points near the edges by about 1 meV.", "Each mass is that of one parabolic band with as many holes and the same conductivity or Seebeck coefficient.", "The values without an axis are for grains of all orientations side by side. In so low a symmetry the axes are the conductivity's principal ones, which are found anew at each doping and temperature.", "While one sign of carrier conducts, the coefficient depends on how the relaxation time changes with energy, and not on its length. The second set of values has scattering in proportion to the density of states, which in doped crystals missed measurements by more, nearly always falling short, and sometimes had the wrong sign.", "Doping only moves the Fermi level in the static crystal's bands, which is crude at 10²¹ per cm³. Phonon drag and polarons are left out, and whether the crystal can be so doped or so heated isn't calculated.", "The remaining notes are on the crystal's structure and ground state.", "The gap in r²SCAN is typically 20 to 30% too narrow, by our tests."], "caution": "Some of these results are doubtful; see the notes after them.", "structure": {"cell": {"a": 6.854, "b": 6.91, "c": 6.86, "beta": 119.65}, "sites": [["H", "4e", 0, 0.5248, 0.25], ["Si", "4c", 0.25, 0.25, 0], ["P", "4e", 0, 0.12, 0.25], ["O", "4e", 0, 0.6655, 0.25], ["O", "8f", 0.1022, 0.2566, 0.1504], ["O", "8f", 0.1793, 0.0089, 0.9317]], "relaxed_in": "r²SCAN", "starting_structure": "a calculated one from the Materials Project"}, "values": {"net_doping_per_cm3": [1e+18, 1e+19, 1e+20, 1e+21], "seebeck_coefficient_microvolt_per_K": {"300 K": [660, 462, 268, 108], "600 K": [753, 555, 358, 172], "900 K": [798, 600, 402, 208]}, "seebeck_coefficient_with_scattering_by_density_of_states_microvolt_per_K": {"300 K": [600, 402, 212, 60], "600 K": [693, 494, 298, 120], "900 K": [746, 548, 351, 163]}, "seebeck_coefficient_by_axis_microvolt_per_K": {"best conducting": {"300 K": [661, 463, 269, 110], "600 K": [756, 558, 361, 174], "900 K": [800, 602, 404, 210]}, "second": {"300 K": [658, 460, 266, 104], "600 K": [747, 549, 352, 164], "900 K": [792, 594, 396, 203]}, "third": {"300 K": [661, 463, 270, 108], "600 K": [755, 557, 360, 174], "900 K": [801, 602, 404, 210]}}, "conductivity_over_relaxation_time_1e18_per_ohm_m_s": {"300 K": [0.015, 0.15, 1.5, 14], "600 K": [0.013, 0.13, 1.3, 12], "900 K": [0.012, 0.12, 1.2, 11]}, "conductivity_over_relaxation_time_by_axis_1e18_per_ohm_m_s": {"best conducting": {"300 K": [0.022, 0.22, 2.2, 21], "600 K": [0.02, 0.2, 2.0, 19], "900 K": [0.018, 0.18, 1.8, 17]}, "second": {"300 K": [0.012, 0.12, 1.2, 11], "600 K": [0.011, 0.11, 1.1, 9.8], "900 K": [0.0091, 0.091, 0.9, 8.4]}, "third": {"300 K": [0.0095, 0.095, 0.95, 9.0], "600 K": [0.0087, 0.087, 0.86, 8.2], "900 K": [0.0077, 0.077, 0.76, 7.3]}}, "fermi_level_below_the_valence_band_top_eV": {"300 K": [-0.13, -0.07, -0.01, 0.09], "600 K": [-0.33, -0.21, -0.08, 0.06], "900 K": [-0.54, -0.36, -0.18, 0.02]}, "conductivity_mass_in_electron_masses": {"300 K": [1.9, 1.9, 1.9, 2.0], "600 K": [2.1, 2.1, 2.1, 2.3], "900 K": [2.4, 2.4, 2.4, 2.6]}, "seebeck_mass_in_electron_masses": {"300 K": [3.6, 3.6, 3.7, 4.0], "600 K": [3.7, 3.7, 3.8, 3.7], "900 K": [3.5, 3.5, 3.5, 3.4]}, "highest_power_factor_over_relaxation_time_1e10_W_per_m_K2_s": {"300 K": 16, "600 K": 37, "900 K": 47}, "doping_at_that_power_factor_per_cm3": {"300 K": 9e+20, "600 K": 1e+21, "900 K": 1e+21}, "seebeck_coefficient_at_that_power_factor_microvolt_per_K": {"300 K": 115, "600 K": 172, "900 K": 208}, "gap_of_these_bands_eV": 7.91}, "ground_state": {"method": "r²SCAN", "program": "dft", "energy_above_hull_meV_per_atom": 16, "magnetic_order": "none"}, "notes_on_the_results": {"notes": ["The bands are r²SCAN's, corrected by a fit to HSE06's own levels at 47 k-points. Near the edges the fit misses a point that is left out of it by about 2 meV, on average.", "The bands have a gap of 7.91 eV, against a gap of 6.72 eV in r²SCAN with spin–orbit coupling.", "Within 0.3 eV of their top, the valence bands have maxima at the zone-boundary point k = (0.5, 0.5, −0.5) (2 valleys) and at Γ (one valley, 0.08 eV lower). Here k is in the reciprocal axes of the conventional cell. Valleys with a barrier of under 15 meV between them count as one.", "The highest power factor is sought among the dopings of 10¹⁷ to 10²¹ per cm³ that give the coefficient the carriers' own sign, and leave the Fermi level within 0.5 eV of the gap. At 600 and 900 K it is still rising at one of those limits.", "The remaining notes are on the crystal's structure and ground state.", "The crystal's relaxation began in space group P2_1/c with 32 atoms in the primitive cell, and ended within 0.03 Å of the higher symmetry of space group C2/c."]}, "run_times": {"this_property": ["r²SCAN+SOC single point with band energies, 6 runs (16 atoms, 64 k-points): from 6 s (bands at 15 k-points) to 29 s (bands at 78 k-points) on 16 vCPUs, summing to 91 s.", "Gaussian-process model of a hybrid's correction to the bands, 3 runs: 1 s each on 4 vCPUs (AMD EPYC), summing to 3 s.", "HSE06+SOC single point with band energies, 2 runs (16 atoms, 45 k-points, light settings): 39 s (bands at 14 k-points) and 51 s (bands at 18 k-points) on 16 vCPUs (AMD EPYC).", "BoltzTraP2, band interpolation and Boltzmann transport (16 atoms, 7 bands, 297 irreducible k-points): 6 s on 4 vCPUs (AMD EPYC).", "BoltzTraP2, band interpolation and search for valleys (16 atoms, 7 bands, 297 irreducible k-points): 3 s on 4 vCPUs (AMD EPYC).", "Together these used 49 vCPU-minutes."]}}